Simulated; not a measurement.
{"formula": "K4HBrCl2", "space_group": "P2/m", "property": "orbital make-up of the electronic states", "method": {"name": "r²SCAN+rVV10, with Löwdin's projections of the states", "program": "our DFT code", "known_error": "In our tests on 61 crystals, our DFT code and VASP agreed within 0.05 eV on a centre and 1 point on a share nine times in ten, but another choice of orbitals often changes a share by 10 to 60% of itself, and typically moves a centre by 0.1 eV, or by 0.3 for an early metal's d and 0.7 for a metal's p."}, "notes": ["Our DFT code projects the states on free atoms' orbitals, made orthogonal by Löwdin's method, and our own script averages over energy, so counts and shares are approximate.", "A shell's centre is the mean energy of the middle 80% of its filled states, over all its element's atoms, and its marks are the means around their 10% and 90% points. Its count includes its share of the bonds, so a formally empty shell has one too.", "Energies are from the valence-band top, and states are counted down to −12 eV, or −17 for K 3p, Br 4p and Cl 3p. A shell may have gaps between its marks, so its centre is a mean and needn't be a level. Weight in a distant band can pull a mark far out, and the centre too.", "The shares of the highest filled and the lowest empty state are means over any states that are degenerate with them. Those within 0.3 eV can differ, since a flatter band nearby can outweigh that state.", "These states are calculated without spin–orbit coupling, which would split Br 4p.", "The remaining notes are on the crystal's structure and ground state.", "The gap in r²SCAN+rVV10 is typically 20 to 30% too narrow, by our tests."], "caution": "Some of these results are doubtful; see the notes after them.", "structure": {"cell": {"a": 7.627, "b": 4.404, "c": 7.642, "beta": 109.4}, "sites": [["K", "2m", 0.2518, 0, 0.7649], ["K", "2n", 0.2435, 0.5, 0.2356], ["H", "1a", 0, 0, 0], ["Br", "1f", 0, 0.5, 0.5], ["Cl", "1e", 0.5, 0.5, 0], ["Cl", "1g", 0.5, 0, 0.5]], "relaxed_in": "r²SCAN+rVV10", "starting_structure": "a calculated one from the Alexandria database"}, "values": {"filled_shells": {"K 3p": {"electrons_per_atom": 6.0, "centre_eV": -12.95, "lower_mark_eV": -13.0, "upper_mark_eV": -12.8}, "H 1s": {"electrons_per_atom": 1.6, "centre_eV": -0.16, "lower_mark_eV": -0.3, "upper_mark_eV": 0.0}, "Br 4p": {"electrons_per_atom": 5.8, "centre_eV": -2.22, "lower_mark_eV": -2.7, "upper_mark_eV": -1.9}, "Cl 3p": {"electrons_per_atom": 5.8, "centre_eV": -2.55, "lower_mark_eV": -3.0, "upper_mark_eV": -2.1}}, "shares_within_0.3_eV_of_the_valence_band_top_percent": {"H 1s": 79, "Cl 3p": 2, "Br 4p": 2, "the rest": 17}, "shares_within_0.3_eV_of_the_conduction_band_bottom_percent": {"H 1s": 4, "Cl 3p": 2, "Br 4p": 1, "the rest": 94}, "shares_of_the_highest_filled_state_percent": {"H 1s": 88, "Br 4p": 1, "Cl 3p": 1, "the rest": 11}, "shares_of_the_lowest_empty_state_percent": {"Br 4p": 4, "the rest": 96}}, "ground_state": {"method": "r²SCAN+rVV10", "program": "our DFT code", "energy_above_hull_meV_per_atom": 27, "magnetic_order": "none"}, "notes_on_the_results": {"notes": ["The highest energy at which K 3p holds most of the states is −12.64 eV, and the next band begins 9.45 eV above that.", "The rest of the states lies in shells that aren't named, such as most elements' outer s, or in no orbital, as between the atoms. At the conduction-band bottom it is so large that the named shells are a poor description. Most metals' empty p shells aren't projected on, so their neighbours' counts and shares take in part of that weight."]}, "run_times": {"this_property": ["Our DFT code, r²SCAN+rVV10 single point with density of states (8 atoms, 96 k-points, 832-point k-mesh for the density of states): 30 s on 16 vCPUs (Intel Xeon)."]}}